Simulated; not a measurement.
{"formula": "PtS2", "space_group": "R-3m", "property": "point defect", "of": {"defect": "interstitial Li"}, "method": {"name": "HSE06 supercell at one k-point, with the atoms held where r²SCAN+rVV10 left them after a search in PBEsol, and corrected for its size", "program": "VASP 6.6.1, with our DFT code for the band gap and the permittivities, and pydefect 0.10.1 for the correction"}, "notes": ["Charges from +1 to −1 were calculated, in a supercell of 48 atoms whose images lie 9.8 Å apart. There, at one mean-value k-point, away from Γ, VASP relaxed eight defect structures with PBEsol, and then, with r²SCAN+rVV10, the best at each charge that the defect held. A relaxation stops, often at its first step in the second functional, once it is predicted to gain under 4 meV more in the first or 8 meV in the second, and that gain is counted. One that runs out of steps may have up to 50 meV left. The size correction (after Kumagai and Oba) uses a static permittivity of 6.2 to 15.1 by axis.", "Only the nearest neighbours are listed, so longer bonds may be left out.", "The remaining notes are on the crystal's structure and ground state.", "The gap in r²SCAN+rVV10 is typically 20 to 30% too narrow, by our tests."], "values": {"host_band_gap_eV": 1.76, "stable_charges": [1, 0], "transition_levels": [{"charges": "+1/0", "above_valence_band_eV": 1.46, "below_conduction_band_eV": 0.3}]}, "structure": {"cell": {"a": 3.529, "c": 16.569}, "sites": [["Pt", "3a", 0, 0, 0], ["S", "6c", 0, 0, 0.2583]], "relaxed_in": "r²SCAN+rVV10", "starting_structure": "a calculated one from the Open Quantum Materials Database"}, "ground_state": {"method": "r²SCAN+rVV10", "program": "our DFT code", "energy_above_hull_meV_per_atom": 9, "magnetic_order": "none"}, "notes_on_the_results": {"notes": ["VASP then ran HSE06 on four of the defect's structures and on the perfect cell, with the atoms held. Those are the states that were stable in r²SCAN or might become so, and the hybrid hasn't tested any other charge. The valence-band top is the perfect cell's highest level, moved by r²SCAN's step from its k-point to the true top, and the gap of 1.8 eV is HSE06's by our DFT code. These values leave out spin–orbit coupling, which widens the ground state's gap by 0.02 eV.", "As the Fermi level rises through the gap, the defect's charge goes from +1 to 0. (+1/0) lies 1.46 eV above the valence-band top and 0.30 eV below the conduction-band bottom. No negative state was found to be stable in the gap (though the crossing (0/−1) lies only 0.13 eV inside the conduction band).", "Counting from the valence-band top, the study from r²SCAN+rVV10's energies, in the same gap, has (+1/0) at 1.36 eV.", "At a charge of +1, it has 6 S at 2.57 Å. At a charge of 0, with one unpaired electron and 55% of the atoms' spin on two Pt, it has 6 S at 2.47 to 2.57 Å.", "The remaining notes are on the crystal's structure and ground state.", "The crystal lies 9 meV per atom above another structure of this formula, a measured one (COD 1541044) in space group P-3m1."], "on_the_method": {"known_error": "This sort of defect wasn't checked systematically, but donors' levels deeper than 0.1 eV were 0.3 eV from measured ones on average, and anion vacancies' 0.5 eV."}}, "run_times": {"this_property": ["Our DFT code, r²SCAN single point, 2 runs (3 atoms): 4 s (196 k-points) and 9 s (784 k-points) on 4 vCPUs.", "Our DFT code, r²SCAN single point with band energies, 2 runs (3 atoms, 196 k-points): 4 s (bands at 31 k-points) and 5 s (bands at 100 k-points) on 4 vCPUs (Intel Xeon).", "Our DFT code, HSE06 single point with band energies, 2 runs (3 atoms, 256 k-points): 11 s (bands at 1 k-point) and 16 s (bands at 4 k-points) on 16 vCPUs.", "Our DFT code, r²SCAN single point with band energies (3 atoms, 320 k-points, bands at 4 k-points): 4 s on 4 vCPUs (AMD EPYC).", "Our DFT code, r²SCAN DFPT Γ-point phonons, permittivity and Born charges with their ground state (3 atoms, 392 k-points, further k-points of its own for the field's response): 26 s on 4 vCPUs (Intel Xeon).", "pydefect, finite-size charge corrections, 15 runs: 2 to 4 s each on 4 vCPUs (AMD EPYC), summing to 36 s.", "Its runs, timed or not, include those on the perfect crystal, and the semilocal search for the defect's structures."]}}